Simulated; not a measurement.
{"formula": "MgGa2SnN4", "space_group": "I-42m", "property": "barrier to an ion's migration", "of": {"ion": "Mg", "charge": 2, "mechanism": "interstitial", "path": "the easiest"}, "method": {"name": "r²SCAN in a supercell, on paths from nudged elastic bands in the learned potential PET-MAD", "program": "The DFT code, with UPET 0.3.1 and ASE 3.30 for the paths", "known_error": "For insulators' own interstitials we have compared only four barriers with measurements, and plain r²SCAN was 0.2 to 0.4 eV too low for F in three fluorites, and 0.06 for Ag in AgBr; the highest of those barriers is about 1.0 eV."}, "notes": ["The barrier is the least energy, above the lowest form of one isolated interstitial, at which the hops that were found join into an endless path. The energy to make the interstitial, its binding to other defects, and zero-point motion are left out.", "The supercell has 64 atoms and repeats every 9.3 Å, with the crystal's lattice held. The interstitial is made by adding Mg²⁺, against a uniform background charge, so no polaron goes with it.", "The potential's own figures, the hops' lengths, the neighbours at the saddle and the size corrections come from structures that the learned potential PET-MAD relaxed and DFT didn't. The potential was trained on r²SCAN, and has no notion of charge.", "Each energy has its own size correction, for the strain between the defect and its periodic copies, which the potential finds in a cell of 320 atoms.", "The search follows a limited number of forms and hops, and can miss a lower path.", "Fixed settings of the search for hops, unless a run says otherwise: BFGS relaxes the defect's forms to 0.015 eV/Å or for 150 steps, whichever comes first. Each hop is first relaxed halfway along, in up to 5 of the roomiest ways past the atoms in between. Only hops that may bear on a barrier, and a few more, get a band, by one of those ways. Another way gets one only if its middle lies below that band's top, so a lower way can be missed. A band starts with 5 to 9 images between its ends, and has springs of 1 eV/Å² and the improved tangent. FIRE moves it to 0.3 eV/Å or for 25 steps, and then, with its top image climbing and looser limits for the others, to 0.04 eV/Å or for 80 steps. A band that passes a resting place is split there. A top image that hasn't settled is then moved on its own, by BFGS. A hop is given up if its ends relax to other places, if over 0.12 eV/Å is left on its top image, or if an atom jumps over 2.2 Å between images. In a larger cell BFGS relaxes each form and saddle to 0.01 eV/Å or for 110 steps, with a saddle kept from moving along its unstable mode, or along its band if none is found. It counts as lost there if its fastest atom's distance to one of its 4 nearest neighbours changes by over 0.3 Å. Any band still running 120 minutes into the search is stopped, and so is any relaxation at 180 minutes.", "Fixed settings of the denser bands in PET-MAD: up to 12 hops that still have no saddle, and may decide the easiest path or the barrier that was asked for, get such bands from two starts, and keep the lower. Those have 7 to 35 images between their ends, whatever number the run has set, and springs of 5 eV/Å². FIRE moves them whole for up to 250 steps, and only then do their top images climb, by BFGS. They are given up 220 minutes into the search, and in this potential the search's other two limits on time are 180 minutes longer than usual.", "Fixed settings of DFT's correction of a hop: it takes up to 10 quasi-Newton steps, which start from the potential's force constants and move no atom over 0.2 Å. They end once the next is predicted to change the energy by under 0.02 eV, or 0.06 after the last that is allowed, and that change is added. A saddle whose first forces reach 0.15 eV/Å (rms) is also tested by a step off it, if any step is left.", "The values leave out spin–orbit coupling.", "The remaining notes are on the crystal's structure and ground state.", "The gap in r²SCAN is typically 20 to 30% too narrow, by our tests."], "structure": {"cell": {"a": 4.642, "c": 9.333}, "sites": [["Mg", "2a", 0, 0, 0], ["Ga", "4d", 0, 0.5, 0.25], ["Sn", "2b", 0, 0, 0.5], ["N", "8i", 0.2499, 0.2499, 0.1336]], "relaxed_in": "r²SCAN", "starting_structure": "a calculated one from the Alexandria database"}, "values": {"barrier_eV": 2.19, "path_crosses_the_crystal": "in all three directions", "hops_calculated_in_DFT": [{"between": "two like interstitial sites", "length_Å": 3.29, "saddle_above_the_lowest_form_eV": 2.19}, {"between": "two like interstitial sites", "length_Å": 4.64, "direction": "along a", "saddle_above_the_lowest_form_eV": 2.47}], "neighbours_of_the_moving_ion": {"at_the_limiting_saddle": "3 N at 1.88 to 2.11 Å and 2 Ga at 2.30 to 2.34 Å", "nearest_other_atom_there": "Sn at 2.52 Å", "nearest_N_there_had_they_not_moved": "1.62 to 2.23 Å"}, "size_correction_in_the_barrier_eV": -0.24, "by_the_learned_potential_alone": {"barrier_eV": 2.24, "energies_along_the_limiting_hop_without_size_correction_eV": [0.0, 0.81, 1.8, 2.04, 2.27, 2.48, 2.04, 0.74, 0.0], "limiting_hop_bows_by_Å": 0.8}}, "ground_state": {"method": "r²SCAN", "program": "dft", "energy_above_hull_meV_per_atom": 44, "magnetic_order": "none"}, "notes_on_the_results": {"notes": ["As the potential relaxes it, without DFT, the interstitial is at (0.50, 0.50, 0.26), with 4 N at 1.92 to 1.98 Å, 4 Ga at 2.52 Å, 1 Sn at 2.64 Å and 1 Mg at 2.51 Å.", "For the lowest interstitial, the limiting saddle and the other saddle, DFT's energy is that of a structure which the potential relaxed and DFT didn't, since DFT's forces on it were already small. The path that was followed crosses the crystal in the ab plane. With other hops, which only the potential followed here and puts no higher than the limiting one, a path crosses the crystal in all three directions.", "On the potential's interstitial and saddle, r²SCAN found forces of 0.08 eV/Å (rms), for which the change from relaxing, under 0.02 eV, was only estimated.", "Of 5 candidate hops, the potential has a finished band for each. With no correction for the cell's size, it has the limiting hop's top at 2.48 eV. The lowest hop that this calculation left to the potential is one in which 2 atoms move together, by 2.22 and 2.22 Å, with its top at 1.38 eV.", "Joining hops into one network in all three directions takes 2.19 eV, by a calculation that rests partly on structures which only the potential relaxed.", "In the supercell the potential has 2.48 eV for the saddle that limits its own easiest path, and on the same structures, with no atom moved, a second potential, PET-OMat, has 2.31 eV."]}, "run_times": {"this_property": ["The learned potential PET-MAD, relaxations and nudged elastic bands for an interstitial's hops, then single points of the smaller cell in PET-OMat (65 atoms, at least 5 paths, minima and saddles relaxed again with 321 atoms): 85 min on 16 vCPUs (AMD EPYC).", "The learned potential PET-MAD, finite-difference Hessian to precondition DFT's steps, 3 runs (65 atoms): 44 to 48 s each on 4 vCPUs (Intel Xeon), summing to 2.3 min.", "r²SCAN single point, 3 runs (65 atoms, 1 k-point, charged cell): 16 to 17 s each on 4 vCPUs (AMD EPYC), summing to 49 s.", "Together these used 23 vCPU-hours."]}}